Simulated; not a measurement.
{"formula": "CuAuZn3", "space_group": "Cmcm", "property": "relaxed structure and formation energy", "method": {"name": "r²SCAN", "program": "dft", "known_error": "On alloys and other crystals with few anions or none in our tests, it missed measured formation enthalpies by 0.05 eV per atom and volumes by 1.5% on average. Its competing phases and elements may have used any of our builds. Put on one zero, their energies agreed within 0.13 meV per atom in nine of ten, but about one magnetic run in fifty ended in another state."}, "notes": ["The values with spin–orbit coupling rest on a further run, with no atom moved. All the others leave it out.", "The hull is built from a list of measured and predicted phases of these elements, in the same method. Most of those were relaxed by a learned potential and then loosely by DFT, which in a few left the potential's cell as it was.", "In our tests the cohesive energies of 22 transition metals missed by 0.4 eV per atom on average, and a compound carries its elements' errors in proportion.", "The states at the Fermi level are averaged over about 0.1 eV.", "A label such as Zn1 counts that element's sites, in the structure's order.", "The formation energy is relative to fcc Cu, fcc Au and hcp Zn.", "Our list of phases has no other structure of this formula, so none was compared."], "structure": {"cell": {"a": 3.877, "b": 18.671, "c": 3.894}, "sites": [["Cu", "4c", 0, 0.1478, 0.25], ["Au", "4c", 0, 0.3485, 0.25], ["Zn", "4c", 0, 0.5508, 0.25], ["Zn", "4c", 0, 0.75, 0.25], ["Zn", "4c", 0, 0.9509, 0.25]], "relaxed_in": "r²SCAN", "before_relaxation": {"source": "a calculated one from the Alexandria database", "space_group": "Cmcm", "cell": {"a": 3.951, "b": 18.912, "c": 3.951}, "sites": [["Cu", "4c", 0, 0.1485, 0.25], ["Au", "4c", 0, 0.3485, 0.25], ["Zn", "4c", 0, 0.5509, 0.25], ["Zn", "4c", 0, 0.75, 0.25], ["Zn", "4c", 0, 0.9506, 0.25]]}}, "values": {"formation_energy_eV_per_atom": -0.129, "energy_above_hull_meV_per_atom": 39, "cohesive_energy_eV_per_atom": 2.48, "band_gap_eV": 0.0, "states_at_fermi_level_per_eV_per_atom": 0.23, "unenhanced_sommerfeld_coefficient_mJ_per_K2_per_mol_of_atoms": 0.53, "density_g_per_cm3": 10.76, "volume_Å3_per_atom": 14.09, "magnetic_order": "none", "formation_energy_with_spin_orbit_eV_per_atom": -0.138, "band_gap_with_spin_orbit_eV": 0.0, "states_at_fermi_level_with_spin_orbit_per_eV_per_atom": 0.23, "dimensions_of_bonding": 3, "is_polar": false, "nearest_neighbours_Å": {"Cu–Zn": 2.65, "Au–Zn": 2.67, "Zn–Zn": 2.67}, "neighbours": {"Cu": "8 Zn at 2.65 to 2.73 Å and 4 Au at 2.75 Å [cuboctahedron]", "Au": "8 Zn at 2.67 to 2.72 Å and 4 Cu at 2.75 Å [cuboctahedron]", "Zn1": "2 Cu at 2.65 Å, 8 Zn (2 at 2.69, 2 at 2.72 and 4 at 2.75 Å) and 2 Au at 2.71 Å [cuboctahedron]", "Zn2": "4 Au (2 at 2.67 and 2 at 2.68 Å), 4 Cu (2 at 2.72 and 2 at 2.73 Å) and 4 Zn at 2.75 Å [cuboctahedron]", "Zn3": "8 Zn (2 at 2.67, 2 at 2.69 and 4 at 2.75 Å), 2 Cu at 2.68 Å and 2 Au at 2.72 Å [cuboctahedron]"}, "shortest_distances_of_other_pairs_Å": {"Cu–Cu": 3.88, "Au–Au": 3.88}, "lowest_mixture_of_other_formulas": [{"formula": "Cu5Zn8", "space_group": "I-43m", "share_of_atoms": 0.473, "formation_energy_eV_per_atom": -0.126, "structure_is_from": "the Materials Project"}, {"formula": "Au2Zn3", "space_group": "Cmcm", "share_of_atoms": 0.455, "formation_energy_eV_per_atom": -0.211, "structure_is_from": "Alexandria"}, {"formula": "CuAuZn2", "space_group": "I-4m2", "share_of_atoms": 0.073, "formation_energy_eV_per_atom": -0.172, "structure_is_from": "Alexandria"}], "energy_above_that_mixture_meV_per_atom": 39}, "notes_on_the_results": {"notes": ["DFT reaches this structure both by itself and after a learned potential has taken the relaxation's first steps. No distortion of lower symmetry was looked for, except any that an order of spins or orbitals brings, so the crystal may be unstable against one.", "The CuAuZn₂ in the mixture lies 15 meV per atom below a measured form, which is in space group Fm-3m (COD 1510118).", "No lower state came from starting with parallel spins."]}, "run_times": {"relaxation_and_ground_state": ["The learned potential PET-MAD, first guess at the structure, which DFT may not use (10 atoms): 18 s on 4 vCPUs (AMD EPYC).", "r²SCAN single point, 6 runs (10 atoms): from 10 s (270 k-points, light settings) to 26 s (640 k-points) on 4 vCPUs (AMD EPYC), summing to 1.7 min.", "r²SCAN relaxation, 4 runs (10 atoms): from 14 s (256 k-points, 4 steps) to 22 s (256 k-points, 11 steps) on 16 vCPUs (AMD EPYC), summing to 72 s.", "r²SCAN relaxation (10 atoms, 100 k-points, 5 steps): 18 s on 4 vCPUs (AMD EPYC).", "r²SCAN single point with band energies (10 atoms, 360 k-points, bands at 270 k-points): 14 s on 16 vCPUs (AMD EPYC).", "r²SCAN single point with density of states (10 atoms, 216 k-points, 1,728-point k-mesh for the density of states): 12 s on 16 vCPUs (AMD EPYC).", "r²SCAN+SOC single point with density of states (10 atoms, 216 k-points, 1,728-point k-mesh for the density of states): 48 s on 16 vCPUs (AMD EPYC).", "Together these used 48 vCPU-minutes."]}}